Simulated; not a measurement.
{"formula": "K3MnCrO8", "space_group": "R3m", "property": "point defect", "of": {"defect": "Pr on K's site", "site": ["K", "3a", 0, 0, 0]}, "method": {"name": "r²SCAN supercell at one k-point, searched from several starting structures in PBEsol, relaxed in VASP, given its energies by single points in our DFT code, corrected for its size, and set against HSE06's band edges, with the 4f electrons of Pr held in the core, as many as Pr³⁺ has", "program": "VASP 6.6.1 for the supercells' structures, with our DFT code for their energies, our DFT code for the band edges and the permittivity, and pydefect 0.10.1 for the correction", "known_error": "This sort of defect wasn't checked systematically, but donors' levels deeper than 0.1 eV were 0.4 eV from measured ones on average, and anion vacancies' 0.6 eV; any level at which the 4f shell of Pr gains or loses an electron is missing, and so is any charge that needs one; formation energies were 0.5 eV off for Schottky and Frenkel pairs, nearly all in halides, and a like calculation of neutral oxygen vacancies was 0.8 eV off. All those tests but the oxygen vacancies' had VASP's energies for the supercells, and not our DFT code's. The cells weren't relaxed again in our DFT code, which would usually change the energies only slightly. A capture's relaxation and emission peak are more sensitive to that."}, "notes": ["Charges from +2 to 0 were calculated, in a supercell of 52 atoms whose images lie 9.7 Å apart. There, at one mean-value k-point, away from Γ, VASP relaxed twelve defect structures with PBEsol, and then, with r²SCAN, the best at each charge that the defect held. A relaxation stops, often at its first step in the second functional, once it is predicted to gain under 4 meV more in the first or 8 meV in the second, and that gain is counted. One that runs out of steps may have up to 50 meV left. The size correction (after Kumagai and Oba) uses a static permittivity of 5.7 to 8.5 by axis. Of three sites it is on the one that is lowest at a charge of +2, by 0.42 and 0.54 eV in PBEsol. Its other charges were started only there, and on another site its levels may differ.", "The 4f electrons of Pr are held in the core, so any band edge, level or trapping that they would bring is left out."], "caution": "Some of these results are doubtful; see the notes after them.", "values": {"host_band_gap_eV": 2.05, "stable_charges": [2, 1, 0], "further_charges_may_be_stable": true, "transition_levels": [{"charges": "+2/+1", "above_valence_band_eV": 0.55, "below_conduction_band_eV": 1.5, "kind": "electron localised at the defect"}, {"charges": "+1/0", "above_valence_band_eV": null, "below_conduction_band_eV": null}], "formation_energy_with_fermi_level_at_valence_band_top_eV": {"+2": -2.44, "+1": -1.9, "0": null}, "formation_energy_with_fermi_level_in_mid_gap_eV": -0.87, "growth_for_these_energies": {"chemical_potentials_from_elements_at_0_K_eV": {"Pr": -9.41, "K": -3.45}, "in_equilibrium_with": ["the phases into which the crystal would decompose, in its place", "solid KMn₈O₁₆ from the Materials Project", "solid K₃Mn₂O₈ from the Materials Project", "solid PrMnO₄ (structure by analogy)"]}, "unpaired_electrons_outside_4f_shells": {"+2": 0, "+1": 1}, "capture_of_a_carrier": {"charge_before": 1, "captures": "hole", "zero_phonon_line_eV": 0.55, "relaxation_energy_eV": 0.64, "mean_phonon_energy_meV": 57, "huang_rhys_factor": 11.2, "classical_barrier_to_nonradiative_capture_eV": 0.0, "emission_peak_if_radiative_eV": null, "emission_width_at_300_K_eV": null}}, "structure": {"cell": {"a": 5.755, "c": 21.16}, "sites": [["K", "3a", 0, 0, 0], ["K", "3a", 0, 0, 0.1935], ["K", "3a", 0, 0, 0.4054], ["Mn", "3a", 0, 0, 0.6066], ["Cr", "3a", 0, 0, 0.7921], ["O", "3a", 0, 0, 0.5316], ["O", "3a", 0, 0, 0.8696], ["O", "9b", 0.1547, 0.8453, 0.7653], ["O", "9b", 0.1821, 0.8179, 0.2984]], "relaxed_in": "r²SCAN", "starting_structure": "a calculated one from the Materials Project"}, "ground_state": {"method": "r²SCAN", "program": "our DFT code", "energy_above_hull_meV_per_atom": 8, "magnetic_order": "none"}, "notes_on_the_results": {"notes": ["Aligned by the mean electrostatic potential, HSE06's valence-band top lies 0.64 eV below r²SCAN's, and its conduction-band bottom 0.37 eV above r²SCAN's, whose gap is 1.04 eV with the supercell's settings. Unless it is said below, a deep level stays put while those edges move, so its depth changes by that edge's shift.", "The formation energies and levels are from single points in our DFT code with r²SCAN, at the same k-point, on the structures that VASP relaxed: the perfect cell's and the defect's at charges of +2, +1 and 0, and also as the trapped electron distorts it. The elements' energies are our DFT code's too, as the chemical potentials are. The structures, the spins, the orbitals that decide which states count, the band masses and the relaxation that follows a capture are VASP's. So are r²SCAN's own gap and band edges above, and the energy by which the perfect crystal traps a carrier, which therefore compares only roughly with the energies here. Our DFT code holds the 4f electrons of Pr in the core too, with an f projector that was set by agreement with VASP.", "At the level (+2/+1) the electron is localised on a single Mn (one with 4 O neighbours). Its energy is taken from the orbital that it fills, in the distorted cell with that orbital empty, since r²SCAN would spread it out, and moves with the conduction-band bottom from r²SCAN to HSE06. The level (+1/0) isn't given: a further electron may well be held like the one before it, but this method can't show how deeply. It isn't known whether the defect can turn negative.", "At a charge of +2, it has 10 O at 2.42 to 2.83 Å, where K had 10 O at 2.74 to 2.97 Å. At a charge of +1 the defect has the localised electron. 59% of its orbital is on one Mn, with 35% in all on four O nearby. The Mn's 4 bonds to O, of 1.59 to 1.62 Å, lengthen by between 0.01 and 0.04 Å. Farther out, one Pr at 3.41 Å moves most, by 0.20 Å inwards.", "By these energies the crystal can't form from O₂ at 1000 K and 1 bar (−1.10 eV for O), so, of the growths that its competing phases allow, the one that needs the least of that gas is taken, whether or not it is the best. The competing phases have Pr only as trivalent, so a real phase with another valence could raise the defect's least cost. These energies put the crystal 6 meV per atom above its competing phases of other formulas, which is within the functional's error, so it is taken as level with them, which narrows the chemical potentials' range or fixes them.", "At a charge of +1 the defect can capture a hole from the valence-band top, which frees 0.55 eV. The atoms then move, by 3.5 amu^½ Å in mass-weighted distance, and give 0.64 eV to phonons, which is more than that, so it gives off no light. Of that relaxation, 0.30 eV is the correction for the cell's size, mostly for the ions' polarisation beyond it. The motion and its forces are only those within the cell. By the forces that set off that motion, the phonons' mean energy is 57 meV, and so the Huang–Rhys factor is 11. The two states' parabolas cross 0.00 eV up, which is the classical barrier to capture without light. Any error in HSE06's gap passes into these energies. Stiff modes rule the phonons' mean energy, so the Huang–Rhys factor is a lower bound. This isn't the light of a transition within Pr's own d or f shells, which wasn't calculated. The hole is taken from its band's edge, though by this method it first traps itself in this crystal, by 0.41 eV, which would lower the zero-phonon line by as much. In our tests in GaN, this method's emission peaks were 0.15 to 0.9 eV too low.", "These further numbers aren't settled. A state at a charge of 0 isn't counted, since this method can't put a further, loosely held electron on the same footing as the trapped first one. If it is counted, then by r²SCAN's own states, at +2, +1 and 0, without the trapped one, (+1/0) lies 0.35 eV inside the conduction band. A carrier in a wide orbital is counted from its band edge there, and moves with it from r²SCAN to HSE06. The energy of so spread an electron depends on the cell. At its one k-point, the perfect crystal's lowest empty level lies 0.00 eV above the conduction-band bottom.", "By this method an electron also traps itself in the perfect crystal, by 0.61 eV, so no more than the rest of its depth binds it to the defect.", "These numbers aren't settled, and are only for information. With the Fermi level at the valence-band top, the formation energy came out at −0.10 eV or less at a charge of 0. A bound isn't a run's energy, but that of the next charge with a weakly bound carrier added.", "With the Fermi level less than 1.90 eV above the valence-band top its energy is below zero, so it would form until it had pushed the Fermi level back. When neutral it costs about nothing, so it mixes freely with the host.", "By this method, the last hole at a charge of +2 is bound hardly more deeply, if at all, than one that traps itself in the perfect crystal, which gains 0.41 eV with its self-interaction avoided. So it may belong or pass to the host, and that charge may not be stable. Only the nearest neighbours are listed, so longer bonds may be left out.", "The remaining notes are on the crystal's structure and ground state.", "At its size, the gap in r²SCAN is typically 20 to 40% too narrow, by our tests, and can be under half the real one."]}, "run_times": {"this_property": ["Our DFT code, r²SCAN single point (13 atoms, 4×4×4 k-mesh): 12 s on 4 vCPUs (Intel Xeon).", "Our DFT code, HSE06 single point with band energies (13 atoms, 108 k-points, bands at 2 k-points): 93 s on 16 vCPUs (Intel Xeon).", "Our DFT code, r²SCAN single point with band energies (13 atoms, 108 k-points, bands at 4 k-points): 18 s on 4 vCPUs (Intel Xeon).", "Our DFT code, r²SCAN DFPT Γ-point phonons, permittivity and Born charges with their ground state (13 atoms, 128 k-points, further k-points of its own for the field's response): 52 s on 16 vCPUs (AMD EPYC).", "pydefect, finite-size charge corrections, 14 runs: 2 to 4 s each on 4 vCPUs, summing to 35 s.", "Our DFT code, r²SCAN single point, 4 runs (52 atoms, 1 k-point): from 6 s (charged cell) to 16 s (spin-polarised, charged cell) on 16 vCPUs (Intel Xeon), summing to 40 s.", "Our DFT code, r²SCAN single point (52 atoms, 1 k-point): 15 s on 4 vCPUs (Intel Xeon).", "Our DFT code, r²SCAN single point with band energies (13 atoms, 108 k-points, bands at 14 k-points): 17 s on 4 vCPUs (Intel Xeon).", "Its runs, timed or not, include those on the perfect crystal, and any on an element, but not those behind its hull of competing phases."]}}